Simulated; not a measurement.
{"formula": "GaTiF6", "space_group": "P-1", "property": "band gap and magnetic moments under pressure", "method": {"name": "r²SCAN+U (U = 1.4 eV on Ti), from cells of slightly less and more volume with the shape and atoms relaxed, at 0 K", "program": "dft", "known_error": "In our tests of r²SCAN on nine mostly stiff crystals without moments, the gap's dE/d ln V was on average 1.0 eV from the measured one and its dE/dP 7 meV per GPa, though a soft crystal's error per GPa can be many times that, and those tests say nothing of a magnet's slopes."}, "notes": ["The remaining notes are on the crystal's structure and ground state.", "In our tests on five chlorides and bromides, the gap in r²SCAN with a U was up to 1.5 eV too narrow. We have tested no fluoride, whose gap may be several eV too narrow.", "r²SCAN+U can choose the wrong magnetic order, or give one to a crystal that really has none.", "A U can give moments to a compound with one d electron that really has none, as it does the metal SrVO₃, and VO₂, whose ions really pair.", "With a U, an order of the d orbitals can distort a crystal far more than it really does."], "caution": "Some of these results are doubtful; see the notes after them.", "values": {"gap_slope_with_pressure_meV_per_GPa": -63.3, "gap_slope_with_log_volume_eV": 1.44, "least_direct_gap_slope_with_log_volume_eV": null, "log_moment_slope_with_log_volume": 0.09, "hydrostatic_bulk_modulus_GPa": 22.7}, "structure": {"cell": {"a": 5.009, "b": 5.07, "c": 5.35, "alpha": 62.83, "beta": 62.18, "gamma": 60.85}, "sites": [["Ga", "1a", 0, 0, 0], ["Ti", "1h", 0.5, 0.5, 0.5], ["F", "2i", 0.1222, 0.7536, 0.7632], ["F", "2i", 0.2505, 0.6492, 0.2404], ["F", "2i", 0.3593, 0.1285, 0.7508]], "relaxed_in": "r²SCAN+U (U = 1.4 eV on Ti)", "starting_structure": "a calculated one, made by putting other elements into a structure from the Materials Project or the Crystallography Open Database and relaxing it with the learned potential PET-OMat"}, "ground_state": {"method": "r²SCAN+U", "program": "dft", "energy_above_hull_meV_per_atom": 0, "band_gap_eV": 1.96, "magnetic_order": "ferromagnetic", "kind_of_order_is_decided_in_this_method": false}, "notes_on_the_results": {"notes": ["With 2% less and more volume (steps of 0.02 in ln V), and the shape and atoms relaxed, in the same magnetic order, the pressure changes by +0.50 and −0.41 GPa, which is a bulk modulus of 22.7 GPa. Each 1% of volume changes a by 0.56%, b by 0.60% and c by 0.15%, and the angles too.", "The r²SCAN+U gap changes by −32 meV when squeezed and by +25 meV when stretched, so dE/d ln V is 1.44 eV and dE/dP is −63.3 meV per GPa.", "The least direct gap changes by +10 meV when squeezed and by −1 meV when stretched. Those make no single slope. The squeezed side alone gives a dE/d ln V of −0.50 eV and the stretched side −0.06, and neither counts as a result.", "The integral of the spin density's size, which is 0.13 μB per atom, changes by −0.14% when squeezed and by +0.20% when stretched, so d ln m/d ln V is 0.09. The net moment doesn't change.", "The remaining notes are on the crystal's structure and ground state.", "The crystal's relaxation began in space group R-3 with 8 atoms in the primitive cell, and didn't keep that symmetry.", "The magnetic order is undecided, since the lowest states are too close to rank with confidence.", "The gap depends on the order: in r²SCAN+U and on the same k-points, another state, with opposed spins and no net moment, has a gap that is 0.10 eV wider."]}, "run_times": {"this_property": ["r²SCAN+U relaxation in a fixed cell, 11 runs (8 atoms, 448 k-points, spin-polarised): from 19 s (1 step) to 2.8 min (7 steps) on 16 vCPUs (AMD EPYC), summing to 13 min.", "r²SCAN+U single point with band energies, 3 runs (8 atoms, 448 k-points, spin-polarised): from 14 s (bands at 116 k-points) to 23 s (bands at 158 k-points) on 16 vCPUs (AMD EPYC), summing to 55 s.", "Together these used 3.6 vCPU-hours."]}}